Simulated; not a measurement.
{"formula": "Ti2VRu3", "space_group": "P4/mmm", "property": "electric field gradients and quadrupole couplings", "method": {"name": "r²SCAN", "program": "dft", "known_error": "In our tests on 74 crystals, none a known magnet or with a U, 83 quadrupole couplings lay typically 10% from the measured ones, but small ones can be far off, and in four salts with nearly degenerate d orbitals Fe's Mössbauer splittings were mostly 1.6 to 3 times too large."}, "notes": ["The gradients are for atoms at rest. Vzz is the tensor's principal value of largest size. A coupling is the size of eQVzz/h, for the isotope's tabulated quadrupole moment Q (Stone, IAEA, INDC(NDS)-0833, 2021). A site's number counts its element's sites in the structure's order.", "The gradients are those of the magnetic state, whose order, uneven filling of the orbitals or slight distortion can give a site a gradient or an asymmetry that the structure's symmetry forbids. Where it makes a site's atoms differ, the largest is given. An NQR line leaves out the hyperfine field of that order, which would split it."], "caution": "Some of these results are doubtful; see the notes after them.", "structure": {"cell": {"a": 3.047, "c": 9.094}, "sites": [["Ti", "2g", 0, 0, 0.3309], ["V", "1a", 0, 0, 0], ["Ru", "1d", 0.5, 0.5, 0.5], ["Ru", "2h", 0.5, 0.5, 0.1634]], "relaxed_in": "r²SCAN", "starting_structure": "a calculated one from the Alexandria database"}, "values": {"sites": {"Ti": {"Vzz_1e21_V_per_m2": 0.02}, "V": {"Vzz_1e21_V_per_m2": -2.1, "asymmetry": 0.4, "Vzz_axis": "along c", "isotope": "51V", "quadrupole_coupling_size_MHz": 2.63, "highest_NQR_line_MHz": 0.555}, "Ru1": {"Vzz_1e21_V_per_m2": 1.99, "asymmetry": 0.17, "isotope": "101Ru", "quadrupole_coupling_size_MHz": 22.2, "highest_NQR_line_MHz": 6.61}, "Ru2": {"Vzz_1e21_V_per_m2": -1.62, "asymmetry": 0.24, "isotope": "101Ru", "quadrupole_coupling_size_MHz": 18.1, "highest_NQR_line_MHz": 5.36}}}, "ground_state": {"method": "r²SCAN", "program": "dft", "energy_above_hull_meV_per_atom": 20, "magnetic_order": "antiferromagnetic"}, "notes_on_the_results": {"notes": ["By Löwdin's projections, V's d orbitals hold 3.78 electrons, and dxy + dx²−y² − (dxz + dyz)/2 − dz² is −0.11, with z along the axis of Vzz. These counts move charge from anions to cations, so they compare only between sites with like neighbours, and to about 0.03 electron. A positive imbalance makes Vzz more positive, but uneven p orbitals, which aren't counted, often outweigh it.", "At Ti, Ru1 and Ru2, a coarser mesh of k-points may change the gradient by up to a quarter, or by 0.04 × 10²¹ V/m² where it is small.", "At Ti the asymmetry comes out as 0.15, and 49Ti's coupling and highest NQR line as 0.093 and 0.02 MHz. Only Vzz is given as a value, and it shows only that the gradient is near zero, since in a metal so small a one may be mostly the k-mesh's noise.", "The remaining notes are on the crystal's structure and ground state.", "DFT often gives a metal weak moments that the real one lacks, so this one's may not be real."]}, "run_times": {"this_property": ["r²SCAN single point with electric field gradients, 2 runs (12 atoms, spin-polarised): 1.7 min (528 k-points) and 2.0 min (1,188 k-points) on 16 vCPUs (AMD EPYC).", "r²SCAN single point (12 atoms, 512 k-points, spin-polarised): 1.7 min on 16 vCPUs (AMD EPYC).", "Together these used 87 vCPU-minutes."]}}